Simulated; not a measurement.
{"formula": "Na6FeF8", "space_group": "Immm", "property": "band gap", "method": {"name": "HSE06, without phonons or spin–orbit coupling", "program": "dft", "known_error": "In our tests on 44 magnetic insulators of 3d metals, HSE06 missed the measured gap, mostly an edge of absorption, by 0.7 eV on average, and was usually too wide."}, "notes": ["The least direct gap is taken within one spin.", "Excitations within a partly filled d shell can absorb light far below this gap.", "Coordinates of k are in the reciprocal axes of the conventional cell.", "The remaining notes are on the crystal's structure and ground state.", "r²SCAN+U can choose the wrong magnetic order, or give one to a crystal that really has none.", "With a U, an order of the d orbitals can distort a crystal far more than it really does."], "caution": "The crystal's structure or ground state is in some doubt; see the notes after the results.", "structure": {"cell": {"a": 6.467, "b": 6.53, "c": 9.21}, "sites": [["Na", "2a", 0, 0, 0], ["Na", "2c", 0.5, 0.5, 0], ["Na", "8k", 0.25, 0.25, 0.25], ["Fe", "2b", 0, 0.5, 0.5], ["F", "4i", 0, 0, 0.2493], ["F", "4j", 0.5, 0, 0.2282], ["F", "8n", 0.2778, 0.2259, 0]], "relaxed_in": "r²SCAN+U (U = 2.5 eV on Fe)", "starting_structure": "a calculated one, made by putting other elements into a structure from the Materials Project or the Crystallography Open Database and relaxing it with the learned potential PET-OMat"}, "values": {"band_gap_eV": 3.61, "gap_type": "between opposite spins", "valence_top_at": "zone-boundary point k = (0, 0, 1)", "conduction_bottom_at": "Γ", "least_direct_gap_eV": 3.77, "least_direct_gap_at": "Γ", "sizes_of_the_largest_moments_within_atomic_spheres_μB": {"Fe": 3.48}}, "ground_state": {"method": "r²SCAN+U", "program": "dft", "energy_above_hull_meV_per_atom": 11, "band_gap_eV": 3.03, "magnetic_order": "ferromagnetic", "kind_of_order_is_decided_in_this_method": false}, "notes_on_the_results": {"notes": ["The valence top is in the minority spin, and the conduction bottom in the other.", "The remaining notes are on the crystal's structure and ground state.", "The crystal's structure is within 0.1 Å of space group Fm-3m.", "The crystal's relaxation began in space group Fm-3m with 15 atoms in the primitive cell, and didn't keep that symmetry.", "The magnetic order is undecided, since the lowest states are too close to rank with confidence.", "The gap depends on the order: in r²SCAN+U and on the same k-points, another state, with opposed spins and no net moment, has a gap that is 0.09 eV wider."]}, "run_times": {"this_property": ["HSE06 single point with band energies (15 atoms, 3×3×3 k-mesh, bands at 5 k-points, spin-polarised): 15 s on 16 vCPUs (AMD EPYC)."]}}